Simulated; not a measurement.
{"material": "amorphous SiO₂/largely crystalline HfO₂ with an oxide layer of 75% Ca and 25% P", "family": "dipole layers between amorphous silica and largely crystalline hafnia", "design": {"dopant": "P", "codopant": "Ca", "share": 75}, "added_cations_1e14_per_cm2": {"Ca": 5.44, "P": 1.81}, "method": "Learned potentials made this structure. NEP89 quenched the two films, and PET-MAD relaxed them, and then, with every mass set to 25 u, melted the middle of the stack at 5000 K, held it at 3200 K for 4.5 ps, cooled it to 1400 K in 9 ps and then to 100 K, and relaxed it. r²SCAN at 500 eV (PAW, Γ point, dipole correction) then relaxed it for up to 12 steps, towards 0.12 eV/Å. Atoms tagged 0 stayed where the potentials put them, and those tagged 2 moved as one body. The undoped stacks' and crystalline oxides' values were calculated beforehand in the DFT code, with the same PAW files. A threshold shift is the vacuum step of a blank, which is the same stack with a layer of HfO₂, less this stack's. In trials with P alone, no chain of bonds joined the silica to the hafnia in 3 of 16 cells. The shift of such a cell is that of two separate faces with the oxide between them, and not of a bonded gate stack.", "check_against_measurements": "This method missed its check: for six elements, differences between mean shifts were 0.32 V off, where 0.25 was allowed and predicting no change gives 0.44. That supports a large change's direction, and not its size. The other quantities are unchecked. No measured shift was compared for Ca. No measured shift was compared for P.", "limits": "There is no silicon channel, gate metal or fixed charge, and the layer was put at the interface by hand. The potentials have no explicit long-range electrostatics. PET-MAD's energies favour large dipoles more than r²SCAN's do, so it probably exaggerates differences between layers. The slab's free faces can set its gap. The melt's height is fixed by an assumed volume for each oxide, which the added thickness mostly repeats.", "note": "This is one small glass. Its step scatters from glass to glass by 0.6 to 1.2 V, depending on the layer, so only the mean of many is a prediction. A state's shares are as the DFT code divides it among the atoms, and another division would give other shares.", "zero_of_the_shifts": "The blank only adds HfO₂ to HfO₂, which should shift nothing, yet its vacuum step lies 0.26 ± 0.05 V from that of the stack with no layer, for an unknown cause. So the zero of these shifts is unsure by about that much, and those from the blank were mostly more negative than the measured ones.", "threshold_shift_of_all_cells_V": {"mean": -0.69, "standard_error": 0.088, "cells": 128, "mean_from_the_stack_with_no_layer": -0.425}, "r2SCAN": {"vacuum_step_hafnia_less_silica_eV": 0.201, "slab_gap_eV": 4.038, "highest_filled_state_shares": {"O": 0.95, "Si": 0.0, "Hf": 0.05, "Ca": 0.0, "P": 0.0}, "lowest_empty_state_shares": {"O": 0.47, "Si": 0.03, "Hf": 0.48, "Ca": 0.02, "P": 0.0}, "threshold_shift_V": -1.539, "largest_force_left_eV_per_angstrom": 0.084, "dopants": {"Ca": {"effective_coordination_number": 4.42, "oxygen_bond_angstrom": 2.329, "share_of_its_oxygens_on_Si": 0.36, "share_of_its_oxygens_on_Hf": 0.75}, "P": {"effective_coordination_number": 3.95, "oxygen_bond_angstrom": 1.539, "share_of_its_oxygens_on_Si": 0.25, "share_of_its_oxygens_on_Hf": 0.62}}, "Si_O_Si_bridges": 41, "oxygens_on_one_Si": 14, "O_O_bonds": 0}, "structure_from_the_learned_potentials": {"cell_angstrom": [10.5, 10.5, 29.0], "elements": "O Si O O O O Si O O O Si O O O Si O O Si O Si O Si O O O Si O Si Si O Si Si O O O O Si O O O O O Si O O O O O Si Si Si Si O O O O O O O O Si O O Si Si Si O O Si O Si O Hf O O O Hf Hf Hf O O O Hf Hf O O O Hf Hf O O Hf O O O O Hf O O Hf Hf Hf O O O O O O Hf O Hf O O O O O Hf O Hf Hf O Hf O Hf O O O O O O Hf O Hf O O O O O Hf Hf O O O O O O Ca O P O P O Ca O O O Ca O O Ca O Ca Ca", "tags": "1010111101100101101110101000101111011100001000010010101001000001011011002222222111221221121211111221122211222111212121212121212122112212121112111111111111111111111", "positions_angstrom": [[5.348, 1.114, 13.052], [9.276, 6.598, 8.727], [1.385, 0.156, 10.507], [2.996, 5.014, 5.01], [6.531, 10.462, 10.874], [2.54, 5.313, 15.357], [10.494, 3.558, 12.664], [10.248, 9.033, 11.61], [1.563, 6.036, 6.741], [0.22, 6.816, 12.52], [10.403, 0.1, 11.249], [9.256, 2.443, 7.294], [2.486, 1.594, 8.734], [4.669, 9.23, 12.343], [8.118, 1.306, 7.184], [9.117, 0.664, 10.434], [7.784, 4.168, 15.883], [5.619, 5.34, 8.281], [3.975, 0.872, 10.874], [2.826, 0.409, 9.787], [7.023, 2.501, 10.896], [3.418, 9.474, 7.264], [6.066, 0.902, 15.753], [8.483, 7.932, 8.209], [3.236, 7.32, 11.217], [4.455, 5.193, 5.713], [5.246, 6.572, 5.35], [1.819, 4.564, 6.077], [5.176, 0.132, 11.751], [4.248, 5.209, 7.371], [3.474, 8.088, 12.552], [1.28, 3.752, 10.092], [1.739, 0.425, 16.639], [0.86, 5.314, 10.482], [0.328, 7.123, 8.673], [8.977, 6.416, 10.302], [9.426, 1.253, 13.96], [2.861, 3.821, 10.157], [0.644, 3.569, 8.582], [4.739, 2.2, 7.427], [10.146, 8.079, 6.299], [4.772, 8.794, 6.688], [0.458, 8.361, 12.926], [6.522, 4.073, 7.762], [7.016, 1.912, 6.15], [3.622, 9.763, 8.867], [6.17, 6.789, 7.809], [9.904, 0.818, 15.432], [5.922, 2.996, 6.671], [5.887, 7.631, 6.435], [7.529, 1.163, 10.235], [8.675, 8.676, 6.783], [1.219, 3.247, 15.87], [8.685, 10.321, 6.832], [0.601, 2.853, 11.304], [0.257, 4.085, 5.974], [2.465, 3.141, 6.599], [1.317, 4.123, 13.509], [2.119, 8.528, 7.117], [7.323, 1.287, 8.598], [10.026, 3.853, 7.428], [3.101, 0.407, 6.531], [5.366, 3.873, 5.411], [10.109, 5.913, 11.353], [0.922, 7.451, 7.18], [6.366, 1.466, 14.271], [6.158, 3.122, 14.369], [9.201, 5.213, 7.828], [2.67, 9.734, 17.128], [5.225, 5.292, 9.797], [3.167, 1.871, 7.279], [7.318, 8.254, 5.945], [9.643, 2.35, 22.46], [8.288, 9.354, 23.921], [3.037, 5.85, 23.931], [8.287, 5.85, 23.922], [9.656, 5.849, 22.454], [6.986, 4.098, 23.56], [9.655, 9.352, 22.452], [4.361, 2.594, 20.313], [5.54, 5.333, 15.483], [6.596, 5.79, 20.568], [1.741, 7.6, 23.561], [6.992, 7.601, 23.552], [10.059, 7.584, 17.375], [8.229, 0.614, 21.97], [5.838, 2.352, 23.989], [9.74, 9.395, 16.12], [7.76, 7.138, 19.994], [2.979, 4.093, 21.98], [9.101, 2.045, 17.934], [1.733, 0.602, 23.568], [9.456, 5.978, 20.345], [10.107, 10.207, 18.078], [1.701, 2.285, 18.809], [7.739, 6.741, 16.036], [6.174, 6.323, 17.332], [0.585, 2.35, 23.99], [5.508, 4.098, 22.176], [6.171, 9.674, 17.138], [0.56, 1.946, 17.309], [4.403, 5.851, 22.458], [0.26, 4.098, 22.178], [5.848, 5.856, 23.98], [1.556, 6.836, 19.58], [7.19, 3.089, 19.514], [2.992, 7.603, 21.976], [5.507, 0.604, 22.176], [4.391, 2.352, 22.467], [10.197, 4.428, 18.11], [0.324, 8.304, 19.052], [4.044, 5.674, 20.304], [5.849, 9.349, 23.982], [4.08, 6.83, 17.786], [5.518, 7.602, 22.164], [10.196, 8.654, 14.326], [6.986, 0.603, 23.559], [7.025, 0.359, 18.552], [4.403, 9.352, 22.46], [3.648, 6.992, 15.733], [3.029, 2.353, 23.949], [3.451, 7.503, 19.661], [8.23, 4.092, 21.972], [8.906, 4.063, 19.641], [0.596, 5.854, 23.985], [4.256, 9.182, 20.345], [3.037, 9.354, 23.932], [7.912, 5.693, 18.375], [0.259, 0.605, 22.177], [2.978, 0.614, 21.981], [5.518, 4.155, 19.896], [4.184, 10.167, 17.494], [1.734, 4.098, 23.567], [8.28, 2.352, 23.94], [5.435, 8.023, 16.037], [0.27, 7.601, 22.167], [2.114, 9.2, 18.634], [8.243, 7.603, 21.967], [8.772, 0.676, 19.422], [9.257, 5.695, 16.76], [6.635, 8.037, 18.506], [0.595, 9.348, 23.983], [5.515, 4.475, 17.964], [2.46, 8.49, 16.108], [10.386, 0.704, 12.771], [0.061, 5.392, 15.247], [5.02, 3.376, 10.918], [9.621, 2.837, 13.79], [6.716, 4.536, 14.798], [7.151, 5.336, 13.613], [1.291, 4.512, 15.034], [9.66, 2.324, 20.381], [3.019, 6.052, 9.618], [9.364, 9.142, 20.227], [9.479, 4.673, 12.139], [4.144, 7.261, 13.798], [1.993, 4.307, 19.896], [7.837, 0.961, 13.77], [2.039, 8.725, 13.078], [3.342, 0.714, 19.676], [7.855, 9.399, 16.048], [6.633, 7.485, 14.199], [6.878, 2.513, 17.334]]}, "structure_after_r2SCAN": {"cell_angstrom": [10.5, 10.5, 29.0], "elements": "O Si O O O O Si O O O Si O O O Si O O Si O Si O Si O O O Si O Si Si O Si Si O O O O Si O O O O O Si O O O O O Si Si Si Si O O O O O O O O Si O O Si Si Si O O Si O Si O Hf O O O Hf Hf Hf O O O Hf Hf O O O Hf Hf O O Hf O O O O Hf O O Hf Hf Hf O O O O O O Hf O Hf O O O O O Hf O Hf Hf O Hf O Hf O O O O O O Hf O Hf O O O O O Hf Hf O O O O O O Ca O P O P O Ca O O O Ca O O Ca O Ca Ca", "tags": "1010111101100101101110101000101111011100001000010010101001000001011011002222222111221221121211111221122211222111212121212121212122112212121112111111111111111111111", "positions_angstrom": [[5.225, 0.874, 12.99], [9.276, 6.598, 8.727], [1.263, 0.1, 10.377], [2.996, 5.014, 5.01], [6.415, 10.406, 10.744], [2.5, 5.045, 15.286], [10.431, 3.445, 12.584], [10.182, 8.935, 11.503], [1.563, 6.036, 6.741], [0.251, 6.747, 12.476], [10.32, 0.013, 11.179], [9.256, 2.443, 7.294], [2.486, 1.594, 8.734], [4.665, 9.02, 12.195], [8.118, 1.306, 7.184], [9.016, 0.601, 10.429], [7.638, 3.925, 15.631], [5.619, 5.34, 8.281], [3.824, 0.749, 10.914], [2.747, 0.367, 9.764], [6.953, 2.447, 10.927], [3.418, 9.474, 7.264], [5.992, 0.72, 15.611], [8.483, 7.932, 8.209], [3.057, 7.342, 10.998], [4.455, 5.193, 5.713], [5.246, 6.572, 5.35], [1.819, 4.564, 6.077], [5.074, -0.022, 11.653], [4.248, 5.209, 7.371], [3.38, 7.984, 12.383], [1.291, 3.682, 10.093], [1.516, 0.187, 16.442], [0.852, 5.243, 10.455], [0.328, 7.123, 8.673], [8.978, 6.396, 10.296], [9.312, 1.137, 13.848], [2.871, 3.762, 10.214], [0.644, 3.569, 8.582], [4.739, 2.2, 7.427], [10.146, 8.079, 6.299], [4.772, 8.794, 6.688], [0.436, 8.312, 12.822], [6.522, 4.073, 7.762], [7.016, 1.912, 6.15], [3.622, 9.763, 8.867], [6.17, 6.789, 7.809], [9.675, 0.693, 15.346], [5.922, 2.996, 6.671], [5.887, 7.631, 6.435], [7.442, 1.121, 10.228], [8.675, 8.676, 6.783], [1.16, 2.978, 15.725], [8.685, 10.321, 6.832], [0.522, 2.758, 11.214], [0.257, 4.085, 5.974], [2.465, 3.141, 6.599], [1.294, 3.927, 13.404], [2.119, 8.528, 7.117], [7.323, 1.287, 8.598], [10.026, 3.853, 7.428], [3.101, 0.407, 6.531], [5.366, 3.873, 5.411], [10.116, 5.846, 11.325], [0.922, 7.451, 7.18], [6.268, 1.285, 14.136], [5.976, 2.933, 14.131], [9.201, 5.213, 7.828], [2.497, 9.519, 16.891], [5.215, 5.299, 9.795], [3.167, 1.871, 7.279], [7.318, 8.254, 5.945], [9.424, 2.024, 22.263], [8.069, 9.028, 23.723], [2.818, 5.524, 23.733], [8.068, 5.523, 23.725], [9.436, 5.522, 22.256], [6.767, 3.771, 23.362], [9.436, 9.025, 22.254], [4.163, 2.283, 20.11], [5.386, 5.106, 15.296], [6.369, 5.537, 20.283], [1.522, 7.273, 23.363], [6.773, 7.274, 23.354], [9.889, 7.385, 17.163], [8.01, 0.288, 21.773], [5.619, 2.026, 23.791], [9.553, 9.235, 15.968], [7.625, 6.83, 19.788], [2.76, 3.766, 21.782], [8.873, 1.864, 17.828], [1.514, 0.276, 23.37], [9.265, 5.613, 20.144], [9.905, 10.021, 17.912], [1.505, 1.98, 18.666], [7.619, 6.458, 15.81], [6.039, 6.041, 17.148], [0.366, 2.024, 23.792], [5.289, 3.771, 21.978], [6.023, 9.413, 16.943], [0.35, 1.75, 17.171], [4.184, 5.524, 22.26], [0.04, 3.771, 21.98], [5.628, 5.529, 23.783], [1.347, 6.6, 19.335], [6.987, 2.788, 19.367], [2.772, 7.276, 21.779], [5.288, 0.278, 21.978], [4.172, 2.025, 22.27], [10.088, 4.101, 17.86], [0.172, 8.096, 18.833], [3.812, 5.355, 20.094], [5.629, 9.022, 23.784], [3.974, 6.599, 17.593], [5.299, 7.275, 21.966], [10.141, 8.583, 14.2], [6.767, 0.277, 23.362], [6.843, 0.094, 18.352], [4.183, 9.026, 22.262], [3.538, 6.788, 15.532], [2.81, 2.027, 23.751], [3.261, 7.196, 19.457], [8.011, 3.765, 21.774], [8.741, 3.704, 19.386], [0.377, 5.527, 23.787], [4.057, 8.867, 20.137], [2.818, 9.027, 23.734], [7.79, 5.382, 18.142], [0.04, 0.278, 21.979], [2.759, 0.288, 21.784], [5.311, 3.854, 19.709], [4.026, 9.937, 17.23], [1.515, 3.771, 23.369], [8.06, 2.026, 23.742], [5.317, 7.772, 15.82], [0.051, 7.274, 21.97], [1.953, 8.964, 18.393], [8.024, 7.276, 21.769], [8.552, 0.395, 19.282], [9.143, 5.473, 16.574], [6.556, 7.772, 18.258], [0.376, 9.021, 23.786], [5.371, 4.197, 17.77], [2.32, 8.254, 15.886], [10.336, 0.577, 12.716], [0.021, 5.158, 15.135], [5.109, 3.555, 11.191], [9.525, 2.718, 13.676], [6.552, 4.334, 14.59], [6.912, 5.122, 13.363], [1.25, 4.268, 14.943], [9.486, 2.003, 20.205], [2.97, 5.946, 9.511], [9.154, 8.836, 20.016], [9.455, 4.618, 12.103], [3.962, 7.031, 13.573], [1.79, 3.995, 19.719], [7.738, 0.846, 13.579], [2.004, 8.724, 12.937], [3.144, 0.412, 19.485], [7.673, 9.132, 15.762], [6.59, 7.345, 14.032], [6.694, 2.291, 17.165]]}, "run_times": ["melt and quench of 2 cells with the learned potential PET-MAD, 64 runs (163 atoms): 2,156 to 5,299 s each on 4 vCPUs (AMD EPYC, Intel Xeon).", "r²SCAN relaxation, 128 runs (163 atoms): 114 to 1,486 s each on 16 vCPUs (AMD EPYC, Intel Xeon).", "HSE06 single point, 4 runs (163 atoms): 415 to 686 s each on 16 vCPUs (AMD EPYC, Intel Xeon)."]}